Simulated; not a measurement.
{"series": "Capture at the levels of v_O in rutile TiO₂", "what_changes": "the charge", "about": "These values are gathered from the members' own records, and the series may have further members that aren't given here. A pair of members is compared in the methods that have both. The methods disagree on it if two put it in opposite orders, each by more than any stated margin, and it's otherwise too close to tell if one is within that margin. Signs are counted likewise. A percentage is null where the mean size is within the margin. Agreement between methods doesn't show that they're right.", "quantities": [{"quantity": "the level above the valence band, in eV", "methods_and_checks": ["DFT, in supercells of 120 to 224 sites, with the screened hybrid HSE06, r²SCAN with 1/ε∞ of exact exchange (DD-r²SCAN), the middle-range hybrid HISS and plain r²SCAN. Each has its own band edges and its own curves, along the line between the two charges' minima. A small v is a vacancy. HSE06's levels passed their lab check, missing 55 measured ones, mostly in Si, Ge and GaN, by 0.13 eV on average (10% of the gap), while HISS's and r²SCAN's failed it. HSE06's differences within a host missed by 0.14 eV, nearly their own mean size, its only three in oxides were about 0.4 eV too shallow, and no gate oxide or silicon nitride was checked."], "members": [{"member": "(+2/+1)", "note": "Its own record has further notes.", "HSE06": 3.05, "DD-r²SCAN": 3.1, "HISS": 3.34}, {"member": "(+1/0)", "note": "Its own record has further notes.", "HSE06": 3.18, "DD-r²SCAN": 3.19, "HISS": 3.44}], "agreement": {"margin": 0.03, "all methods": {"on_each_member's_sign": {"disagree": 0}, "on_each_pair's_order": {"disagree": 0}}, "DD-r²SCAN against HSE06": {"on_each_member's_sign": {"disagree": 0}, "on_each_pair's_order": {"disagree": 0}, "mean_difference": 0.03, "mean_absolute_difference_in_changes_between_members_as_percent_of_their_mean_size": 30.8}, "HISS against HSE06": {"on_each_member's_sign": {"disagree": 0}, "on_each_pair's_order": {"disagree": 0}, "mean_difference": 0.275, "mean_absolute_difference_as_percent_of_the_mean_size": 8.8, "mean_absolute_difference_in_changes_between_members_as_percent_of_their_mean_size": 23.1}}}, {"quantity": "the mean of the two charges' relaxation energies, in eV", "methods_and_checks": ["DFT, in supercells of 120 to 224 sites, with the screened hybrid HSE06, r²SCAN with 1/ε∞ of exact exchange (DD-r²SCAN), the middle-range hybrid HISS and plain r²SCAN. Each has its own band edges and its own curves, along the line between the two charges' minima. A small v is a vacancy. These missed their lab check: 20 in HSE06, mostly in GaN, were too large by 0.17 eV on average (53% of their mean), as an offset and not a factor, though changes within a host were good to 28%."], "members": [{"member": "(+2/+1)", "note": "Its own record has further notes. HSE06's, DD-r²SCAN's and HISS's rest on an extended curve.", "HSE06": 0.88, "DD-r²SCAN": 0.79, "HISS": 1.11}, {"member": "(+1/0)", "note": "Its own record has further notes. HSE06's, DD-r²SCAN's and HISS's rest on an extended curve.", "HSE06": 0.89, "HISS": 1.1}]}, {"quantity": "the classical barrier to capturing an electron, in eV, where the level is in the gap and the curves give one under 2.5", "methods_and_checks": ["DFT, in supercells of 120 to 224 sites, with the screened hybrid HSE06, r²SCAN with 1/ε∞ of exact exchange (DD-r²SCAN), the middle-range hybrid HISS and plain r²SCAN. Each has its own band edges and its own curves, along the line between the two charges' minima. A small v is a vacancy. These missed their lab check: half of 16 in HSE06 were 0.12 to 2.3 eV where the measured activation energy is under 0.09, so a high one doesn't show that the real capture is slow."], "members": [{"member": "(+2/+1)", "note": "Its own record has further notes. HSE06's, DD-r²SCAN's and HISS's rest on an extended curve.", "HSE06": 0.07, "DD-r²SCAN": 0.05, "HISS": 0.02}, {"member": "(+1/0)", "note": "Its own record has further notes. HSE06's, DD-r²SCAN's and HISS's rest on an extended curve.", "DD-r²SCAN": 0.07, "HISS": 0.03}]}, {"quantity": "the classical barrier to capturing a hole, in eV, where the level is in the gap and the curves give one under 2.5", "methods_and_checks": ["DFT, in supercells of 120 to 224 sites, with the screened hybrid HSE06, r²SCAN with 1/ε∞ of exact exchange (DD-r²SCAN), the middle-range hybrid HISS and plain r²SCAN. Each has its own band edges and its own curves, along the line between the two charges' minima. A small v is a vacancy. These missed their lab check: half of 16 in HSE06 were 0.12 to 2.3 eV where the measured activation energy is under 0.09, so a high one doesn't show that the real capture is slow."], "members": [{"member": "(+2/+1)", "note": "Its own record has further notes."}, {"member": "(+1/0)", "note": "Its own record has further notes. HSE06's, DD-r²SCAN's and HISS's rest on an extended curve."}]}]}